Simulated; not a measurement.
{"property": "adsorption energy", "adsorbate": "BuNH2", "adsorbate_name": "butylamine", "adsorbate_formula": "C4H11N", "surface": "bare β-Mo₂N(001)", "series": ["Adsorption of ammonia and the primary amines, RNH2, on bare β-Mo₂N(001), changing the group R", "Adsorption of butyl compounds, BuX, on bare β-Mo₂N(001), changing the head group X"], "definition": "The energy of the slab with one adsorbate, less those of the relaxed clean slab and the free adsorbate, so that a negative one means binding. It has no zero-point, thermal or spin–orbit term.", "method": "Plane-wave PAW DFT, with a dipole correction and Gaussian smearing of 0.2 eV, extrapolated to none. r²SCAN+rVV10 relaxed the slabs at a cutoff of 570 eV with a shifted 2×2 mesh, and their energies are single points with a Γ-centred 3×3 mesh. rev-vdW-DF2 and vdW-DF2 each relaxed the lowest structure and its references again, with no search of its own (so a looser form may be lower in it) and with the slab scaled to its own lattice, at 510 eV (570 for vdW-DF2). The free adsorbate is in a box, at Γ with 0.01 eV of smearing, relaxed from a conformer that the learned potential OrbMol chose. The DFT code's cutoffs are the middle of a smooth edge, and its single points have its search for lower electronic states. The slab's runs have no spin, though r²SCAN+rVV10 would lower the clean one's free energy at this smearing by 0.04 eV by making it magnetic, which is probably an artefact.", "slab": "The slab was cut from the bulk crystal, with 4 atomic layers. The lowest 2 are held at the bulk's places. The best arrangements from annealing with the learned potential PET-MAD-S were at most 0.01 eV lower in DFT. Its cell has 64 Mo and 32 N, and one adsorbate on one side, which is 0.69 per nm².", "search": "The learned potential PET-MAD with D3 and another learned potential proposed poses from 240 starts and 48 further moves. DFT took a few steps in 10 trials, and went on to relax 4. The search was for the whole molecule, and didn't look for its reactions, whose products may lie much lower. Starts were put in contact, so a barrier may lie between the gas and a structure here.", "known_errors": "Against 5 measured energies of small molecules on RuO₂, IrO₂ and TiN, r²SCAN+rVV10 failed our check. It missed them by 0.47 eV on average (41% of their mean), mostly binding too strongly. The other methods' errors in the energies were 31% in rev-vdW-DF2, 17% in vdW-DF2 and 36% in RPBE. Against the RPA on its own structures, on Cu, Ru, Mo and TiN, r²SCAN+rVV10 bound molecules more strongly by 0.42 eV on average (44%, in 38 cases), and atoms and radicals by 0.45 eV (12%, in 17). rev-vdW-DF2 did so by 21% and 13%. In 70 random cases, two searches that were at least as thorough as this one differed by over 0.05 eV in five (by up to 1.2 eV, or about 50%), and in a sixth only one of them found a minimum with the molecule whole. So a lower structure is missed in a few per cent or more. In 25 cases, 1.3 to 2 times the area moved the energy by 0.02 eV on average (1%), and 0.19 at most. On ten metallic faces two more held layers moved CO's and O's energies by 0.06 eV on average (2%), and by 0.13 at most.", "notes": ["The energies here count from a higher, metastable form."], "adsorption_energy_eV": {"r²SCAN+rVV10": -1.8, "rev-vdW-DF2": -1.65, "vdW-DF2": -1.39}, "agreement": "The 3 functionals agree on the sign. They span 0.41 eV, or 23% of r²SCAN+rVV10's value.", "log10_of_the_desorption_rate_per_s": {"about": "Only an estimate, which takes the binding energy for the barrier. Its prefactor of 1e16 per second is assumed, and could be off by two or three powers of ten. Each 0.1 eV of error in the energy is about another, and r²SCAN+rVV10 mostly binds too strongly, so the true rate is probably higher, and may lie outside the range. A reaction may come first.", "150 °C": {"r²SCAN+rVV10": -5, "range_over_the_functionals": [-5, -1]}, "300 °C": {"r²SCAN+rVV10": 0, "range_over_the_functionals": [0, 4]}}, "in_r²SCAN+rVV10": {"geometry": {"about": "A bond here is a distance within 0.4 Å of the sum of two covalent radii, or 0.3 Å with H.", "binding": "Its N is bonded to 1 Mo of the surface.", "bonds_to_the_surface": {"adsorbate N (which had bonds to 1 C and 2 H) to surface Mo (which had 3 N among its neighbours)": {"ang": [2.28], "bond_index_ICOBI": [0.39]}}, "height_of_its_lowest_N_over_the_outermost_Mo_and_N_ang": 2.19, "its_most_changed_bonds_free_and_adsorbed_ang": {"C–N": [[1.461, 1.484]], "C–H": [[1.092, 1.105], [1.097, 1.106], [1.095, 1.097], [1.097, 1.095]], "C–C": [[1.526, 1.516], [1.523, 1.52], [1.524, 1.523]]}, "angles_free_and_adsorbed_deg": {"at its bonded N": [[106.0, 109.8, 109.9], [105.6, 108.7, 109.7]]}, "largest_move_in_the_slab_but_for_H_ang": {"N": 0.09}, "shortest_distance_to_its_periodic_images_ang": 6.96}, "parts_of_the_energy_eV": {"straining_the_slab": 0.13, "straining_the_adsorbate": 0.07, "joining_the_two_in_those_shapes": -2.0}, "rVV10's_term_within_the_whole_eV": -0.52, "bader_charges_e": {"net_on_the_adsorbate's_atoms": 0.0, "at_its_closest_bonds_before_and_after": {"adsorbate N (which had bonds to 1 C and 2 H)": [-1.04, -1.1], "surface Mo (which had 3 N among its neighbours)": [0.94, 1.04]}}, "dipole_of_the_free_adsorbate_debye": 1.37, "work_function_clean_and_covered_eV": [3.79, 3.03], "d_band_centre_of_the_clean_site_from_the_fermi_level_eV": {"Mo": -0.35}, "structure": {"about": "In Å, from the slab's nearest atom, with z along the outward normal.", "cell_ang": [[12.014, 0.0, 0.0], [0.0, 12.014, 0.0], [0.0, 0.0, 27.0]], "adsorbate": ["C 2.70 3.15 3.29", "C 1.84 1.90 3.42", "C 0.37 2.18 3.14", "C -0.52 0.95 3.17", "N -0.05 -0.13 2.28", "H 2.55 3.62 2.30", "H 2.42 3.91 4.02", "H 3.76 2.93 3.41", "H 2.22 1.15 2.72", "H 1.95 1.47 4.43", "H 0.29 2.67 2.15", "H -0.02 2.91 3.85", "H -0.58 0.58 4.20", "H -1.53 1.22 2.85", "H 0.87 -0.44 2.57", "H -0.66 -0.94 2.39"], "nearest_atoms_of_the_slab": ["Mo 0.00 0.00 0.00", "Mo 0.03 3.01 -0.15", "N -1.51 -1.52 0.19", "Mo 3.06 3.04 -0.06", "N 1.55 1.51 0.16", "N 4.54 4.53 0.25", "N -1.48 4.51 0.25", "Mo 3.04 0.01 -0.16", "Mo 0.01 -3.02 -0.16", "Mo 3.02 6.02 -0.16", "Mo -3.01 -0.01 -0.16", "Mo -2.98 3.00 -0.05"]}}, "as_the_other_functionals_relaxed_it": {"rev-vdW-DF2": {"lattice_longer_by_percent": 0.3, "bond_from_its_N_to_Mo_ang": 2.28}, "vdW-DF2": {"lattice_longer_by_percent": 2.9, "bond_from_its_N_to_Mo_ang": 2.35}}, "orbital_levels_from_the_vacuum_eV": {"about": "An empty level within 1.2 eV of the vacuum is left out.", "r²SCAN+rVV10": {"free_adsorbate": {"highest_filled": -5.62}}}, "runs_below": "They are those on the slab with its adsorbate, and any that ran out of memory. The references' had like inputs, and are left out with their warnings. The first steps were stopped after six on purpose, which the DFT code can call a failure.", "run_times": ["relaxations with a learned potential, and not DFT (112 atoms): 31 s on one shared H100.", "search for poses with the learned potential PET-MAD-S 1.6.0 and D3 (112 atoms): 891 s on 16 vCPUs (Intel Xeon).", "r²SCAN+rVV10 first steps from several poses in the DFT code, 3 runs (112 atoms): 1,188 to 3,414 s each on 8 vCPUs (AMD EPYC, Intel Xeon).", "r²SCAN+rVV10 relaxation, 4 runs (112 atoms): 293 to 1,005 s each on 8 vCPUs (AMD EPYC).", "r²SCAN+rVV10 single point, 3 runs (112 atoms): 272 to 1,146 s each on 16 vCPUs (AMD EPYC, Intel Xeon).", "rev-vdW-DF2 relaxation (112 atoms): 816 s on 8 vCPUs (AMD EPYC).", "rev-vdW-DF2 single point (112 atoms): 97 s on 16 vCPUs (AMD EPYC).", "vdW-DF2 relaxation (112 atoms): 1,444 s on 8 vCPUs (AMD EPYC).", "vdW-DF2 single point (112 atoms): 348 s on 16 vCPUs (Intel Xeon)."]}